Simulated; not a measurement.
{"formula": "Pd8PtAl2", "space_group": "C2/m", "property": "electric field gradients and quadrupole couplings", "method": {"name": "r²SCAN", "program": "our DFT code", "known_error": "These runs use's own PAW data, which differ from the ground state's."}, "notes": ["The gradients are for atoms at rest. Vzz is the tensor's principal value of largest size. A coupling is the size of eQVzz/h, for the isotope's tabulated quadrupole moment Q (Stone, IAEA, INDC(NDS)-0833, 2021). A site's number counts its element's sites in the structure's order.", "Spin–orbit coupling is left out, which can move the gradients at and beside Pt. In our tests it moved some heavy elements' by next to nothing, and Bi's in Bi₂Se₃ by over half.", "We haven't compared a gradient at Pt with measurement, so the known error doesn't cover it."], "caution": "Some of these results are doubtful; see the notes after them.", "values": {"sites": {"Pd1": {"Vzz_1e21_V_per_m2": 3.25, "asymmetry": 0.77, "isotope": "105Pd", "quadrupole_coupling_size_MHz": 51.9, "highest_NQR_line_MHz": 14.3}, "Pd2": {"Vzz_1e21_V_per_m2": 1.44, "asymmetry": 0.08, "isotope": "105Pd", "quadrupole_coupling_size_MHz": 22.9, "highest_NQR_line_MHz": 6.87}, "Pd3": {"Vzz_1e21_V_per_m2": 4.63, "asymmetry": 0.63, "isotope": "105Pd", "quadrupole_coupling_size_MHz": 73.9, "highest_NQR_line_MHz": 20.8}, "Pd4": {"Vzz_1e21_V_per_m2": 2.04, "asymmetry": 0.34, "isotope": "105Pd", "quadrupole_coupling_size_MHz": 32.6, "highest_NQR_line_MHz": 9.56}, "Pt": {"Vzz_1e21_V_per_m2": -2.85, "asymmetry": 0.37, "Vzz_axis": "at 52° to its shortest bond (to Pd)"}, "Al": {"Vzz_1e21_V_per_m2": 0.98, "asymmetry": 0.8, "isotope": "27Al", "quadrupole_coupling_size_MHz": 3.47, "highest_NQR_line_MHz": 0.948}}}, "structure": {"cell": {"a": 13.686, "b": 3.995, "c": 6.258, "beta": 109.47}, "sites": [["Pd", "4i", 0.1052, 0, 0.4654], ["Pd", "4i", 0.1789, 0, 0.9248], ["Pd", "4i", 0.3472, 0, 0.784], ["Pd", "4i", 0.4567, 0, 0.269], ["Pt", "2a", 0, 0, 0], ["Al", "4i", 0.2817, 0, 0.3434]], "relaxed_in": "r²SCAN", "starting_structure": "a calculated one from the Alexandria database"}, "ground_state": {"method": "r²SCAN", "program": "our DFT code", "energy_above_hull_meV_per_atom": 25, "magnetic_order": "none"}, "notes_on_the_results": {"notes": ["At Pt, a coarser mesh of k-points changes the gradient by 7%.", "By Löwdin's projections in our DFT code, Pt's d orbitals hold 9.05 electrons, and dxy + dx²−y² − (dxz + dyz)/2 − dz² is −0.03, with z along the axis of Vzz. These counts move charge from anions to cations, so they compare only between sites with like neighbours, and to about 0.03 electron. A positive imbalance makes Vzz more positive, but uneven p orbitals, which aren't counted, often outweigh it.", "The gradient at Pd1, Pd2, Pd3, Pd4 and Pt is what is left of large parts that cancel. In our repeats of gradients over 0.3 × 10²¹ V/m² that passed our other checks, our DFT code's and VASP's sizes differed by over a quarter at 3 of 36 sites of Pd.", "At Pd1, Pd2, Pd3, Pd4 and Al, a coarser mesh of k-points may change the gradient by up to a quarter, or by 0.04 × 10²¹ V/m² where it is small.", "Where the asymmetry is near 1, Vzz's sign and axis say little."]}, "run_times": {"this_property": ["Our DFT code, r²SCAN single point with electric field gradients (11 atoms, 1,250 k-points): 30 s on 16 vCPUs (Intel Xeon).", "Our DFT code, r²SCAN single point with electric field gradients on a coarser k-mesh as a check (11 atoms, 600 k-points): 82 s on 4 vCPUs (Intel Xeon).", "Our DFT code, r²SCAN single point (11 atoms, 600 k-points): 14 s on 16 vCPUs (AMD EPYC).", "Together these used 17 vCPU-minutes."]}}